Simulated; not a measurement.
{"formula": "ZnO", "space_group": "F-43m", "property": "point defect", "of": {"defect": "S on O's site"}, "method": {"name": "r²SCAN supercell at one k-point, searched from several starting structures in PBEsol, relaxed in VASP, given its energies by single points in our DFT code, corrected for its size, and set against HSE06's band edges", "program": "VASP 6.6.1 for the supercells' structures, with our DFT code for their energies, our DFT code for the band edges and the permittivity, and pydefect 0.10.1 for the correction", "known_error": "This sort of defect wasn't checked systematically, but donors' levels deeper than 0.1 eV were 0.4 eV from measured ones on average, and anion vacancies' 0.6 eV; formation energies were 0.5 eV off for Schottky and Frenkel pairs, nearly all in halides, and a like calculation of neutral oxygen vacancies was 0.8 eV off. All those tests but the oxygen vacancies' had VASP's energies for the supercells, and not our DFT code's. The cells weren't relaxed again in our DFT code, which would usually change the energies only slightly."}, "notes": ["O₂ is taken as no richer than at 1000 K and 1 bar, and all else is at 0 K.", "The remaining notes are on the crystal's structure and ground state.", "A real form can lie above another if it is made at high pressure or temperature. DFT can also misrank two forms, as r²SCAN puts rutile above anatase, and hcp Co above bcc.", "The gap of an oxide of Zn, Cd, In or tetravalent Sn in r²SCAN is often half the real one."], "caution": "Some of these results are doubtful; see the notes after them.", "structure": {"cell": {"a": 4.553}, "sites": [["Zn", "4a", 0, 0, 0], ["O", "4c", 0.25, 0.25, 0.25]], "relaxed_in": "r²SCAN", "starting_structure": "a calculated one from the Materials Project"}, "values": {"host_band_gap_eV": 2.4, "stable_charges": [2, 0], "further_charges_may_be_stable": true, "transition_levels": [{"charges": "+2/0", "above_valence_band_eV": 0.03, "below_conduction_band_eV": 2.37}], "formation_energy_with_fermi_level_at_valence_band_top_eV": {"+2": 0.9, "+1": 1.03, "0": 0.97}, "formation_energy_with_fermi_level_in_mid_gap_eV": 0.97, "growth_for_these_energies": {"favours_the_defect": "most", "chemical_potentials_from_elements_at_0_K_eV": {"S": -0.57, "O": -1.86}, "in_equilibrium_with": ["solid ZnS from the Materials Project"]}}, "ground_state": {"method": "r²SCAN", "program": "our DFT code", "energy_above_hull_meV_per_atom": 9, "magnetic_order": "none"}, "notes_on_the_results": {"notes": ["Charges from +2 to −2 were calculated, in a supercell of 54 atoms whose images lie 9.7 Å apart. There, at one mean-value k-point, away from Γ, VASP relaxed 13 defect structures with PBEsol, and then, with r²SCAN, the best at each charge that the defect held. A relaxation stops, often at its first step in the second functional, once it is predicted to gain under 4 meV more in the first or 8 meV in the second, and that gain is counted. One that runs out of steps may have up to 50 meV left. The size correction (after Kumagai and Oba) uses a static permittivity of 9.3.", "Aligned by the mean electrostatic potential, HSE06's valence-band top lies 0.91 eV below r²SCAN's, and its conduction-band bottom 0.37 eV above r²SCAN's, whose gap is 1.13 eV with the supercell's settings. Unless it is said below, a deep level stays put while those edges move, so its depth changes by that edge's shift.", "The formation energies and levels are from single points in our DFT code with r²SCAN, at the same k-point, on the structures that VASP relaxed: the perfect cell's and the defect's at charges of +2, +1 and 0. The elements' energies are our DFT code's too, as the chemical potentials are. The structures, the spins and the orbitals that decide which states count are VASP's. So are r²SCAN's own gap and band edges above.", "The level (+2/0) takes more than one electron at once, but there the charge +1 lies 0.10 eV higher, so near that a negative U isn't shown.", "At a charge of 0, it has 4 Zn at 2.20 Å, where O had 4 Zn at 1.97 Å. At a charge of +2, it has 1 O at 1.73 Å, where O had 4 Zn at 1.97 Å (of which 4 Zn are now 2.27 to 2.60 Å away), and lies 0.6 Å off the site, and one O atom has moved 0.9 Å towards the defect's site.", "That near the valence-band top, and at so high a charge, (+2/0) may not lie in the gap at all, given the error of the correction for the cell's size.", "The level (+2/0) lies inside r²SCAN's own valence band, and would leave the gap if it moved with that edge to HSE06's. An electron that might trap itself beside it wasn't sought. Only the nearest neighbours are listed, so longer bonds may be left out. HSE06 often makes so wide a gap too narrow, by a few tenths of an eV or, in the widest, by over 2 eV, so levels may lie further from one edge or both than is given, and one just inside the true gap may be missed. The edges' error also passes into the formation energies of charged states, and of those with a shallow or localised carrier.", "The remaining notes are on the crystal's structure and ground state.", "The crystal lies 9 meV per atom above another structure of this formula, a measured one (COD 2300450) in space group P6_3mc."]}, "run_times": {"this_property": ["Our DFT code, r²SCAN single point, 5 runs: from 4 s (2 atoms, 7×7×7 k-mesh) to 82 s (54 atoms, 1 k-point, spin-polarised, charged cell) on 4 vCPUs, summing to 3.1 min.", "Our DFT code, HSE06 single point (2 atoms, 9×9×9 k-mesh): 6 s on 16 vCPUs (AMD EPYC).", "Our DFT code, r²SCAN single point with band energies (2 atoms, 9×9×9 k-mesh, bands at 4 k-points): 6 s on 4 vCPUs (Intel Xeon).", "Our DFT code, r²SCAN DFPT Γ-point phonons, permittivity and Born charges with their ground state (2 atoms, 10×10×10 k-mesh, further k-points of its own for the field's response): 13 s on 4 vCPUs (AMD EPYC).", "pydefect, finite-size charge corrections, 15 runs: 1 to 3 s each on 4 vCPUs (AMD EPYC), summing to 32 s.", "Its runs, timed or not, include those on the perfect crystal, and any on an element, but not those behind its hull of competing phases."]}}